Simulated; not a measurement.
{"formula": "Sr2FeO3F", "space_group": "P4/nmm", "property": "orbital make-up of the electronic states", "method": {"name": "r²SCAN+U (U = 2.5 eV on Fe), with Löwdin's projections of the states", "program": "our DFT code", "known_error": "In our tests on eleven compounds of Cr to Ni, VASP's U, which acts on other orbitals than our DFT code's, gave the d states 1 to 9 points more of the valence edge, in one made the lowest empty state another band's, and moved the d states' centre up by up to 0.4 eV and the anion's p down by up to 0.6 in the five where those were compared, while another choice of orbitals often changes a share by 10 to 60% of itself."}, "notes": ["Our DFT code projects the states on free atoms' orbitals, made orthogonal by Löwdin's method, and our own script averages over energy, so counts and shares are approximate.", "A shell's centre is the mean energy of the middle 80% of its filled states, over all its element's atoms, and its marks are the means around their 10% and 90% points. Its count includes its share of the bonds, so a formally empty shell has one too.", "What a shell has below the lowest energy that is counted, as in the 2s bands of N, O and F, is left out, so its count can be short.", "Energies are from the valence-band top, and states are counted down to −12 eV. A shell may have gaps between its marks, so its centre is a mean and needn't be a level. Weight in a distant band can pull a mark far out, and the centre too.", "The U lowers the filled states of the shell that it acts on and raises the empty ones, so these figures depend on its size.", "The shares of the highest filled and the lowest empty state are means over any states that are degenerate with them. Those within 0.3 eV can differ, since a flatter band nearby can outweigh that state.", "The rest of the states lies in shells that aren't named, such as most elements' outer s, or in no orbital, as between the atoms. Most metals' empty p shells aren't projected on, so their neighbours' counts and shares take in part of that weight.", "The empty d shell of Sr is projected on for the shares, and not for the counts.", "The d shell of Sr is wide enough to take in part of the neighbours' states, so its weight in the filled states can be too high.", "The remaining notes are on the crystal's structure and ground state.", "In our tests on oxides, the gap in r²SCAN with a U missed measured ones by 0.5 eV on average, and was about as often too wide as too narrow.", "r²SCAN+U can choose the wrong magnetic order, or give one to a crystal that really has none."], "values": {"filled_shells": {"Fe 3d": {"electrons_per_atom": 5.7, "centre_eV": -5.3, "lower_mark_eV": -6.4, "upper_mark_eV": -1.4}, "O 2p": {"electrons_per_atom": 5.3, "centre_eV": -2.3, "lower_mark_eV": -4.8, "upper_mark_eV": -0.8}, "F 2p": {"electrons_per_atom": 5.8, "centre_eV": -4.45, "lower_mark_eV": -5.0, "upper_mark_eV": -3.9}}, "shares_within_0.3_eV_of_the_valence_band_top_percent": {"O 2p": 68, "Fe 3d": 27, "Sr 4d": 1, "the rest": 4}, "shares_within_0.3_eV_of_the_conduction_band_bottom_percent": {"Fe 3d": 84, "O 2p": 11, "Sr 4d": 3, "the rest": 2}, "shares_of_the_highest_filled_state_percent": {"O 2p": 72, "Fe 3d": 25, "the rest": 3}, "shares_of_the_lowest_empty_state_percent": {"Fe 3d": 82, "O 2p": 11, "Sr 4d": 6, "the rest": 1}}, "structure": {"origin_choice": 2, "cell": {"a": 3.865, "c": 13.154}, "sites": [["Sr", "2c", 0.25, 0.25, 0.1045], ["Sr", "2c", 0.25, 0.25, 0.3771], ["Fe", "2c", 0.25, 0.25, 0.7719], ["O", "2c", 0.25, 0.25, 0.9174], ["O", "4f", 0.75, 0.25, 0.2544], ["F", "2c", 0.25, 0.25, 0.5658]], "relaxed_in": "r²SCAN+U (U = 2.5 eV on Fe)", "starting_structure": "a measured one from the Crystallography Open Database"}, "ground_state": {"method": "r²SCAN+U", "program": "our DFT code", "energy_above_hull_meV_per_atom": 3, "magnetic_order": "antiferromagnetic"}, "run_times": {"this_property": ["Our DFT code, r²SCAN+U single point with density of states, 2 runs (28 atoms, 75 k-points, 500-point k-mesh for the density of states, spin-polarised): 59 s to 2.2 min each on 16 vCPUs.", "Of these, the runs added for the analysis of the shells used 36 vCPU-minutes.", "Of these, the runs added for the analysis of the band edges used 16 vCPU-minutes."]}}